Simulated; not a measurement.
{"formula": "Sc6Cu5Ag", "space_group": "Cmmm", "property": "orbital make-up of the electronic states", "method": {"name": "r²SCAN, with Löwdin's projections of the states", "program": "our DFT code", "known_error": "In our tests on 61 crystals, our DFT code and VASP agreed within 0.05 eV on a centre and 1 point on a share nine times in ten, but another choice of orbitals often changes a share by 10 to 60% of itself, and typically moves a centre by 0.1 eV, or by 0.3 for an early metal's d and 0.7 for a metal's p."}, "notes": ["Our DFT code projects the states on free atoms' orbitals, made orthogonal by Löwdin's method, and our own script averages over energy, so counts and shares are approximate.", "A shell's centre is the mean energy of the middle 80% of its filled states, over all its element's atoms, and its marks are the means around their 10% and 90% points. Its count includes its share of the bonds, so a formally empty shell has one too.", "Energies are from the Fermi level, and states are counted down to −12 eV, or −17 for Sc 3d. A shell may have gaps between its marks, so its centre is a mean and needn't be a level. Weight in a distant band can pull a mark far out, and the centre too.", "Densities of states are of both spins, and are converged to about 5%, except beside narrow peaks and in dips. Those at the Fermi level are averaged over about 0.1 eV, so beside a steep edge they take in its tail.", "The rest of the states lies in shells that aren't named, such as most elements' outer s, or in no orbital, as between the atoms. Most metals' empty p shells aren't projected on, so their neighbours' counts and shares take in part of that weight.", "The d shell of Sc is wide enough to take in part of the neighbours' states, so its weight in the filled states and at the Fermi level can be too high."], "structure": {"cell": {"a": 4.617, "b": 13.849, "c": 6.553}, "sites": [["Sc", "4k", 0, 0, 0.2415], ["Sc", "8n", 0, 0.3296, 0.2458], ["Cu", "2b", 0.5, 0, 0], ["Cu", "4i", 0, 0.1644, 0], ["Cu", "4j", 0, 0.1656, 0.5], ["Ag", "2c", 0.5, 0, 0.5]], "relaxed_in": "r²SCAN", "starting_structure": "a calculated one from the Alexandria database"}, "values": {"filled_shells": {"Sc 3d": {"electrons_per_atom": 1.9, "centre_eV": -1.86, "lower_mark_eV": -4.3, "upper_mark_eV": -0.2}, "Cu 3d": {"electrons_per_atom": 9.7, "centre_eV": -3.32, "lower_mark_eV": -3.8, "upper_mark_eV": -2.8}, "Ag 4d": {"electrons_per_atom": 9.7, "centre_eV": -5.67, "lower_mark_eV": -5.8, "upper_mark_eV": -5.0}}, "states_at_the_fermi_level_per_eV_per_atom": 0.64, "mean_states_per_eV_per_atom_in_ranges_from_the_fermi_level": {"−1.5 to 0 eV": 0.59, "−0.3 to 0 eV": 0.64, "0 to 0.3 eV": 0.66, "0 to 1.5 eV": 0.93}, "shares_at_the_fermi_level_percent": {"Sc 3d": 61, "Cu 3d": 7, "Ag 4d": 1, "the rest": 31}, "states_at_the_fermi_level_per_eV_per_atom_of_its_element": {"Sc 3d": 0.78, "Cu 3d": 0.1, "Ag 4d": 0.058}}, "ground_state": {"method": "r²SCAN", "program": "our DFT code", "energy_above_hull_meV_per_atom": 10, "magnetic_order": "none"}, "notes_on_the_results": {"notes": ["Within 1.5 eV of the Fermi level the density of states, per eV and atom and averaged over about 0.1 eV, is highest (2.06) at +0.65 eV. It stays above half of that from +0.48 to +0.83 eV. Within 1.5 eV of the Fermi level it is lowest (0.15) at +1.05 eV."]}, "run_times": {"this_property": ["Our DFT code, r²SCAN single point with density of states (12 atoms, 384 k-points, 2,250-point k-mesh for the density of states): 52 s on 16 vCPUs (AMD EPYC)."]}}